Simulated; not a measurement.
{"formula": "Ag2Sc2NpS6", "space_group": "C2/m", "property": "relaxed structure and formation energy", "method": {"name": "r²SCAN", "program": "dft", "known_error": "On compounds of Pa to Cm in our tests, with or without rVV10, it missed over 50 measured formation enthalpies by 0.07 to 0.08 eV per atom and 147 volumes by 2.2% on average."}, "notes": ["A learned potential took the relaxation's first steps, and DFT finished it. No distortion of lower symmetry was looked for, except any that an order of spins or orbitals brings, so the crystal may be unstable against one.", "The values with spin–orbit coupling rest on a further run, with no atom moved and the spins started along c. All the others leave it out. With Pa to Cm we haven't tested the coupling's effect on the formation energy against measurement, and it can differ much between functionals and between programs.", "The hull is built from a list of measured and predicted phases of these elements, in the same method. Most of those were relaxed by a learned potential and then loosely by DFT, which in a few left the potential's cell as it was.", "In our tests the cohesive energies of 22 transition metals missed by 0.4 eV per atom on average, and a compound carries its elements' errors in proportion.", "In our tests the cohesive energies of Th to Cm missed by up to 1 eV per atom.", "A label such as S1 counts that element's sites, in the structure's order.", "Our list of phases has no other structure of this formula, so none was compared.", "A partly filled 5f shell has several states in r²SCAN, and a calculation can end in one that is up to 0.1 eV per atom above the lowest, with another gap and another ranking of the magnetic orders.", "The moments on neptunium are the spins alone, without the orbital moment, which opposes the spin and is usually as large or larger. The real moments on neptunium, and their order, may be quite different, or they may vanish.", "Neptunium has no stable isotope, so this crystal is radioactive.", "r²SCAN can choose the wrong magnetic order, or give one to a crystal that really has none."], "structure": {"cell": {"a": 6.622, "b": 11.575, "c": 6.473, "beta": 100.54}, "sites": [["Ag", "4g", 0, 0.1288, 0], ["Sc", "4h", 0, 0.3346, 0.5], ["Np", "2c", 0, 0, 0.5], ["S", "4i", 0.3026, 0, 0.2756], ["S", "8j", 0.2102, 0.174, 0.722]], "relaxed_in": "r²SCAN", "before_relaxation": {"source": "a calculated one from the Alexandria database", "space_group": "C2/m", "cell": {"a": 6.636, "b": 11.562, "c": 6.536, "beta": 98.48}, "sites": [["Ag", "4g", 0, 0.1278, 0], ["Sc", "4h", 0, 0.3358, 0.5], ["Np", "2c", 0, 0, 0.5], ["S", "4i", 0.3074, 0, 0.2794], ["S", "8j", 0.202, 0.1734, 0.7174]]}}, "values": {"formation_energy_eV_per_atom": -1.532, "energy_above_hull_meV_per_atom": 21, "cohesive_energy_eV_per_atom": 4.79, "band_gap_eV": 1.24, "gap_is_direct": false, "least_direct_gap_eV": 1.32, "density_g_per_cm3": 5.0, "volume_Å3_per_atom": 22.17, "magnetic_order": "antiferromagnetic", "kind_of_order_is_decided_in_this_method": true, "net_moment_μB_per_formula_unit": 0.0, "formation_energy_with_spin_orbit_eV_per_atom": -1.528, "band_gap_with_spin_orbit_eV": 1.17, "dimensions_of_bonding": 3, "is_polar": false, "nearest_neighbours_Å": {"Ag–S": 2.52, "Sc–S": 2.59, "Np–S": 2.68}, "neighbours": {"Ag": "6 S (2 at 2.52, 2 at 2.85 and 2 at 3.30 Å, the nearest two 156° apart) and 1 Ag at 2.98 Å [AgS₆ octahedron, uneven bonds, angles 75 to 117°]", "Sc": "6 S (2 at 2.59, 2 at 2.60 and 2 at 2.61 Å) [ScS₆ octahedron, angles 84 to 94°]", "Np": "6 S (2 at 2.68 and 4 at 2.71 Å) [NpS₆ octahedron, angles 84 to 96°]", "S1": "2 Sc at 2.61 Å, 1 Np at 2.68 Å and 2 Ag at 2.85 Å", "S2": "2 Ag at 2.52 and 3.30 Å, 2 Sc at 2.59 and 2.60 Å and 1 Np at 2.71 Å"}, "shortest_distances_of_other_pairs_Å": {"Ag–Np": 3.56, "Sc–Np": 3.82, "Sc–Sc": 3.83}, "lowest_mixture_of_other_formulas": [{"formula": "AgScS2", "space_group": "R3m", "share_of_atoms": 0.727, "formation_energy_eV_per_atom": -1.428, "structure_is_from": "the Materials Project"}, {"formula": "Np3S5", "space_group": "Pnma", "share_of_atoms": 0.182, "formation_energy_eV_per_atom": -2.105, "structure_is_from": "the Materials Project"}, {"formula": "NpS3", "space_group": "P2_1/m", "share_of_atoms": 0.091, "formation_energy_eV_per_atom": -1.451, "structure_is_by_analogy": true}], "energy_above_that_mixture_meV_per_atom": 21}, "notes_on_the_results": {"notes": ["Through its 6 S, Ag shares edges with 3 Ag, 4 Sc and 2 Np, and corners with 4 Sc and 2 Np. Through its 6 S, Sc shares edges with 4 Ag, 3 Sc and 3 Np, and corners with 4 Ag. Through its 6 S, Np shares edges with 4 Ag and 6 Sc, and corners with 4 Ag.", "The formation energy is relative to fcc Ag, hcp Sc (ferromagnetic in r²SCAN, unlike the real metal; the moments lower that metal by about 40 meV per Sc atom), α-Np and orthorhombic S₈.", "Its gap is called direct or indirect in the zone of the magnetic cell, which is twice as large as the crystal's primitive cell and folds its bands. r²SCAN puts the filled 5f levels of neptunium too high and the empty ones too low, so the real gap may be much wider than r²SCAN's."]}, "run_times": {"relaxation_and_ground_state": ["The learned potential PET-OMat, first guess at the structure, which DFT may not use (11 atoms): 7 s on 4 vCPUs (Intel Xeon).", "r²SCAN single point, 10 runs: from 8 s (11 atoms, 3×3×3 k-mesh, light settings) to 4.2 min (22 atoms, 12 k-points, spin-polarised, light settings) on 4 vCPUs, summing to 8.5 min.", "r²SCAN single point, 5 runs (spin-polarised): from 27 s to 2.9 min (both of those: 11 atoms, 192 k-points) on 16 vCPUs, summing to 6.1 min.", "r²SCAN relaxation, 3 runs (11 atoms, spin-polarised): from 79 s (80 k-points, 8 steps) to 5.9 min (192 k-points, 7 steps) on 16 vCPUs (Intel Xeon), summing to 9.1 min.", "r²SCAN single point with band energies, 4 runs (22 atoms, spin-polarised): from 33 s (12 k-points, bands at 12 k-points) to 2.2 min (96 k-points, bands at 38 k-points) on 16 vCPUs, summing to 4.7 min.", "r²SCAN+SOC single point with band energies (22 atoms, 12 k-points, bands at 12 k-points): 11 min on 16 vCPUs (Intel Xeon).", "Together these used 8.8 vCPU-hours."]}}